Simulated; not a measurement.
{"formula": "Lu3Mn3Ga2Si", "space_group": "P-62m", "property": "electric field gradients and quadrupole couplings", "method": {"name": "r²SCAN", "program": "dft", "known_error": "In our tests on 74 crystals, none a known magnet or with a U, 83 quadrupole couplings lay typically 10% from the measured ones, but small ones can be far off, and in four salts with nearly degenerate d orbitals Fe's Mössbauer splittings were mostly 1.6 to 3 times too large."}, "notes": ["The gradients are for atoms at rest. Vzz is the tensor's principal value of largest size. A coupling is the size of eQVzz/h, for the isotope's tabulated quadrupole moment Q (Stone, IAEA, INDC(NDS)-0833, 2021).", "Spin–orbit coupling is left out, which can move the gradients at and beside Lu. In our tests it moved some heavy elements' by next to nothing, and Bi's in Bi₂Se₃ by over half.", "The remaining notes are on the crystal's structure and ground state.", "r²SCAN can give a metal moments that are too large, or that the real one lacks, and can choose the wrong order.", "r²SCAN's large moments on Mn made several metals' volumes over 5% too large in our tests."], "caution": "Some of these results are doubtful; see the notes after them.", "values": {"sites": {"Lu": {"Vzz_1e21_V_per_m2": 8.28, "asymmetry": 0.83, "isotope": "175Lu", "quadrupole_coupling_size_MHz": 698, "highest_NQR_line_MHz": 139}, "Mn": {"Vzz_1e21_V_per_m2": -2.96, "asymmetry": 0.85, "isotope": "55Mn", "quadrupole_coupling_size_MHz": 23.7, "highest_NQR_line_MHz": 6.41}, "Ga": {"Vzz_1e21_V_per_m2": 2.4, "asymmetry": 0.46, "Vzz_axis": "at right angles to c", "isotope": "69Ga", "quadrupole_coupling_size_MHz": 9.93, "highest_NQR_line_MHz": 5.14}, "Si": {"Vzz_1e21_V_per_m2": -1.34, "asymmetry": 0.18}}}, "structure": {"cell": {"a": 6.936, "c": 4.05}, "sites": [["Lu", "3f", 0.4168, 0, 0], ["Mn", "3g", 0.7682, 0, 0.5], ["Ga", "2d", "1/3", "2/3", 0.5], ["Si", "1a", 0, 0, 0]], "relaxed_in": "r²SCAN", "starting_structure": "a measured one from the Crystallography Open Database"}, "ground_state": {"method": "r²SCAN", "program": "dft", "energy_above_hull_meV_per_atom": 14, "magnetic_order": "antiferromagnetic"}, "notes_on_the_results": {"notes": ["By Löwdin's projections, Ga's p orbital along the axis of Vzz holds 0.95 electrons, and the two across it 0.97 each on average. These counts move charge from anions to cations, so they compare only between sites with like neighbours, and to about 0.03 electron. In our tests an imbalance of under 0.2 electron followed the gradient poorly.", "At Lu, Mn and Si, a coarser mesh of k-points may change the gradient by up to a quarter, or by 0.04 × 10²¹ V/m² where it is small.", "The gradients are those of the magnetic state, whose order, uneven filling of the orbitals or slight distortion can give a site a gradient or an asymmetry that the structure's symmetry forbids. Where it makes a site's atoms differ, the largest is given. Vzz runs from +1.11 to +2.40 at Ga, from −7.31 to +8.28 at Lu and from −2.96 to +2.42 at Mn. An NQR line leaves out the hyperfine field of that order, which would split it.", "Where the asymmetry is near 1, Vzz's sign and axis say little.", "The remaining notes are on the crystal's structure and ground state.", "A non-collinear magnetic order, of which none was calculated, is likely to be lower.", "In its magnetic order, a distortion strains the crystal by up to 0.4% and shifts atoms by up to 0.03 Å, which is averaged out in the structure that is given."]}, "run_times": {"this_property": ["r²SCAN single point with electric field gradients, 2 runs (18 atoms, spin-polarised): 1.7 min (252 k-points) and 4.1 min (560 k-points) on 16 vCPUs (AMD EPYC).", "r²SCAN single point (18 atoms, 252 k-points, spin-polarised): 2.4 min on 16 vCPUs (AMD EPYC).", "Together these used 2.2 vCPU-hours."]}}